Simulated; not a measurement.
{"material": "Pd₃P on AlP(001)", "family": "metallic compounds on III–V and II–VI semiconductors", "design": {"semiconductor": "AlP", "face": "(001)", "contact": "Pd3P"}, "name": "Pd₃P on AlP(001)", "semiconductor": "AlP", "semiconductor_face": "(001)", "contact": "Pd3P", "contact_structure": "relaxed from COD 1539070", "contact_space_group": "Pnma", "spin": "none, so any magnetic order is left out", "terminating_element": null, "segregated_element": null, "method": "Periodic cells of alternating semiconductor and contact, each with two interfaces and its own orientation of the contact, which takes the strain. The learned potential PET-MAD chose each cell's endings and arrangement. Our DFT code then relaxed all but the semiconductor's middle in r²SCAN (PAW, 480 eV). A barrier joins r²SCAN's Fermi level to the bulk's HSE06 band edges through the electrostatic potential in that middle, with spin–orbit coupling in the valence edge. It and the interface energy are means of the cell's two interfaces. The interface energy is against the bulk semiconductor and the strained contact, whose strain energy is the learned potential's, at the chemical potentials given, which are in the middle of any range that is left free, and against the pure element for any added atoms. That with no reservoir has each cell at the potentials that favour it least, of those that the two crystals allow. A relaxation has settled once its forces are under 0.12 eV/Å and the next step promises under 0.03 eV, or once they are under 0.35 eV/Å and two steps have gained under 0.03 eV.", "check_against_measurements": {"summary": "This method failed its comparison with measurements on such contacts. Against 47 published barriers of cleanly laid contacts on III–V crystals, nearly all pure metals and two on an antimony-covered face, it was 0.30 eV off (root mean square), and 0.19 eV too low on average. The difference between two contacts on one crystal was 0.22 eV off, which is worse than the 0.17 eV of predicting none, though the difference between two semiconductors under one metal did beat that. These compounds, the ordered alloys and interface energies are unchecked. So these values are this method's, and aren't known to be a real contact's.", "properties": {}}, "notes": ["every interface is clean and at 0 K; the search lets the outer 3 to 4 Å of each crystal mix, which for a reactive metal can take up most or all of the contact, as that may be only 11 Å thick", "the search is short and can miss the lowest arrangement, and the barriers have no image lowering or band bending", "the k-mesh is shifted to leave out the zone's centre, so states at a band's very edge aren't sampled; a negative barrier means that the Fermi level lies in the band, and its size is rough", "VASP supplied the band edges' small steps from the k-mesh to the true extrema, and the spin–orbit shift"], "caution": "Some of these results are doubtful; see the notes after them.", "electron_barrier_eV": 0.74, "hole_barrier_eV": 1.52, "hse06_band_gap_eV": 2.26, "interface_energy_J_per_m2": 0.66, "interface_energy_with_no_reservoir_J_per_m2": 1.35, "values_are": "means over the cells", "cells_without_a_result": 0, "barrier_standard_error_eV": 0.1, "barrier_standard_error_is": "from the 0.14 eV by which such a contact's cells usually scatter", "chemical_potentials_against_the_elements_eV": {"Al": -0.75, "P": -0.75, "Pd": -0.44}, "cells": [{"contact_face": "(101)", "contact_strains_percent": [3.7, -2.9], "area_angstrom2": 59.9, "formula": "Al36P44Pd44", "electron_barrier_eV": 0.65, "hole_barrier_eV": 1.6, "interface_energy_J_per_m2": 0.61, "rough_electron_barriers_at_the_semiconductors_upper_and_lower_faces_from_the_field_in_its_middle_eV": [0.72, 0.59], "k_mesh": [4, 4, 1], "largest_force_eV_per_angstrom": 0.068, "relaxation_settled": true, "thickest_mixed_layer_angstrom": 0.3, "contact_atoms": 56, "contact_atoms_over_3.6_angstrom_from_the_semiconductors": 34, "structure_from_the_learned_potential": {"lattice_angstrom": [[7.738, 0.0, 0.0], [0.0, 7.738, 0.0], [3.86, -1.794, 36.453]], "species": ["P", "P", "Pd", "Pd", "Pd", "Pd", "P", "P", "Pd", "Pd", "Pd", "Pd", "Pd", "Pd", "Pd", "Al", "Al", "Al", "Al", "Pd", "P", "P", "P", "P", "Al", "Al", "Al", "Al", "P", "P", "P", "P", "Al", "Al", "Al", "Al", "P", "P", "P", "P", "Al", "Al", "Al", "Al", "P", "P", "P", "P", "Al", "Al", "Al", "Al", "P", "P", "P", "P", "Al", "Al", "Al", "Al", "P", "P", "P", "P", "Al", "Al", "Al", "Al", "P", "P", "P", "P", "Al", "Al", "Al", "Al", "P", "P", "P", "P", "Pd", "Al", "Al", "Al", "Al", "Pd", "Pd", "Pd", "Pd", "Pd", "Pd", "Pd", "P", "P", "Pd", "Pd", "Pd", "Pd", "P", "P", "Pd", "Pd", "Pd", "Pd", "Pd", "Pd", "Pd", "Pd", "P", "P", "Pd", "Pd", "Pd", "Pd", "P", "P", "Pd", "Pd", "Pd", "Pd", "Pd", "Pd", "Pd", "Pd"], "cartesian_positions_angstrom": [[5.807, 6.574, -15.586], [5.804, 3.099, -15.121], [3.378, 7.597, -15.034], [0.497, 7.592, -15.026], [4.384, 4.992, -14.624], [7.225, 4.989, -14.624], [1.936, 1.734, -14.609], [1.943, 5.997, -14.271], [7.395, 2.205, -13.704], [4.215, 2.205, -13.704], [1.934, 3.857, -13.534], [5.803, 7.612, -13.486], [1.932, 1.421, -12.154], [5.803, 5.15, -12.028], [1.933, 6.212, -11.988], [4.035, 0.022, -11.797], [7.57, 0.024, -11.8], [0.158, 3.815, -11.755], [3.711, 3.813, -11.755], [5.804, 2.078, -11.48], [3.901, 5.809, -10.34], [7.709, 5.814, -10.341], [3.73, 1.924, -10.232], [0.138, 1.926, -10.232], [1.935, 5.808, -8.957], [5.802, 1.939, -8.907], [5.805, 5.795, -8.914], [1.935, 1.928, -8.736], [5.804, 3.87, -7.546], [5.805, 0.0, -7.554], [1.935, 3.917, -7.512], [1.935, 7.686, -7.505], [3.877, 3.877, -6.151], [3.882, -0.007, -6.152], [-0.006, 3.877, -6.151], [-0.012, -0.007, -6.152], [3.869, 5.804, -4.788], [3.869, 1.935, -4.788], [0.0, 5.804, -4.788], [0.0, 1.935, -4.788], [5.804, 1.935, -3.42], [5.804, 5.804, -3.42], [1.935, 1.935, -3.42], [1.935, 5.804, -3.42], [5.804, 3.869, -2.052], [5.804, 0.0, -2.052], [1.935, 3.869, -2.052], [1.935, 0.0, -2.052], [0.0, 0.0, -0.684], [0.0, 3.869, -0.684], [3.869, 0.0, -0.684], [3.869, 3.869, -0.684], [0.0, 1.935, 0.684], [0.0, 5.804, 0.684], [3.869, 1.935, 0.684], [3.869, 5.804, 0.684], [1.935, 5.804, 2.052], [1.935, 1.935, 2.052], [5.804, 5.804, 2.052], [5.804, 1.935, 2.052], [1.935, 0.0, 3.42], [1.935, 3.869, 3.42], [5.804, 0.0, 3.42], [5.804, 3.869, 3.42], [3.869, 3.869, 4.788], [3.869, 0.0, 4.788], [7.738, 3.869, 4.788], [7.738, 0.0, 4.788], [3.869, 5.787, 6.18], [3.869, 1.953, 6.157], [7.739, 5.787, 6.18], [7.737, 1.953, 6.158], [5.803, 1.847, 7.52], [1.934, 1.955, 7.496], [5.804, 5.793, 7.552], [1.934, 5.746, 7.548], [1.938, 0.029, 8.736], [5.801, 3.787, 8.794], [5.805, 7.685, 8.95], [1.934, 4.535, 9.623], [1.934, 2.177, 10.102], [0.143, 0.216, 10.27], [3.729, 0.217, 10.274], [7.492, 3.488, 10.394], [4.114, 3.485, 10.399], [0.497, 5.661, 11.306], [3.367, 5.658, 11.306], [5.805, 7.273, 11.372], [5.802, 4.342, 12.11], [7.417, 1.814, 12.226], [4.188, 1.813, 12.229], [1.934, 0.192, 12.328], [1.93, 5.796, 13.178], [1.928, 2.304, 13.295], [7.253, 6.758, 13.704], [4.345, 6.761, 13.703], [3.395, 4.108, 13.811], [0.466, 4.108, 13.81], [5.802, 0.945, 13.758], [5.794, 5.064, 14.362], [0.526, 1.387, 14.966], [3.33, 1.389, 14.967], [5.796, 2.873, 15.019], [1.928, 6.598, 15.32], [5.798, 0.051, 16.01], [1.927, 3.653, 16.296], [7.212, 5.205, 16.32], [4.381, 5.206, 16.326], [1.928, 1.438, 16.916], [1.931, 5.651, 17.425], [7.247, 2.406, 17.515], [4.346, 2.406, 17.515], [3.377, 7.524, 17.681], [0.48, 7.522, 17.681], [5.799, 4.248, 17.883], [5.796, 0.736, 18.229], [0.503, 4.68, 18.953], [3.355, 4.682, 18.958], [5.796, 6.285, 18.933], [1.926, 2.139, 19.168], [5.796, 3.384, 20.026], [1.927, 7.02, 20.191], [7.194, 0.877, 20.164], [4.398, 0.878, 20.166]]}, "structure_relaxed_in_r2scan": {"lattice_angstrom": [[7.738, 0.0, 0.0], [0.0, 7.738, 0.0], [3.856, -1.764, 36.499]], "species": ["P", "P", "Pd", "Pd", "Pd", "Pd", "P", "P", "Pd", "Pd", "Pd", "Pd", "Pd", "Pd", "Pd", "Al", "Al", "Al", "Al", "Pd", "P", "P", "P", "P", "Al", "Al", "Al", "Al", "P", "P", "P", "P", "Al", "Al", "Al", "Al", "P", "P", "P", "P", "Al", "Al", "Al", "Al", "P", "P", "P", "P", "Al", "Al", "Al", "Al", "P", "P", "P", "P", "Al", "Al", "Al", "Al", "P", "P", "P", "P", "Al", "Al", "Al", "Al", "P", "P", "P", "P", "Al", "Al", "Al", "Al", "P", "P", "P", "P", "Pd", "Al", "Al", "Al", "Al", "Pd", "Pd", "Pd", "Pd", "Pd", "Pd", "Pd", "P", "P", "Pd", "Pd", "Pd", "Pd", "P", "P", "Pd", "Pd", "Pd", "Pd", "Pd", "Pd", "Pd", "Pd", "P", "P", "Pd", "Pd", "Pd", "Pd", "P", "P", "Pd", "Pd", "Pd", "Pd", "Pd", "Pd", "Pd", "Pd"], "cartesian_positions_angstrom": [[5.808, 6.618, -15.582], [5.805, 3.073, -15.159], [3.375, 7.592, -15.038], [0.506, 7.588, -15.027], [4.396, 4.961, -14.695], [7.215, 4.958, -14.695], [1.938, 1.741, -14.613], [1.946, 5.962, -14.311], [7.38, 2.223, -13.704], [4.23, 2.223, -13.704], [1.936, 3.845, -13.528], [5.805, 7.608, -13.49], [1.936, 1.423, -12.153], [5.803, 5.106, -12.121], [1.932, 6.26, -12.046], [4.046, 0.028, -11.788], [7.562, 0.03, -11.788], [0.158, 3.822, -11.756], [3.712, 3.818, -11.754], [5.805, 2.017, -11.476], [3.909, 5.812, -10.361], [7.7, 5.814, -10.36], [3.71, 1.948, -10.242], [0.161, 1.951, -10.243], [1.936, 5.799, -8.974], [5.805, 1.947, -8.929], [5.805, 5.809, -8.93], [1.935, 1.925, -8.732], [5.804, 3.876, -7.554], [5.804, 0.01, -7.56], [1.935, 3.919, -7.507], [1.935, 7.676, -7.506], [3.879, 3.877, -6.159], [3.884, -0.007, -6.16], [-0.008, 3.877, -6.159], [-0.014, -0.007, -6.16], [3.869, 5.804, -4.788], [3.869, 1.935, -4.788], [0.0, 5.804, -4.788], [0.0, 1.935, -4.788], [5.804, 1.935, -3.42], [5.804, 5.804, -3.42], [1.935, 1.935, -3.42], [1.935, 5.804, -3.42], [5.804, 3.869, -2.052], [5.804, 0.0, -2.052], [1.935, 3.869, -2.052], [1.935, 0.0, -2.052], [0.0, 0.0, -0.684], [0.0, 3.869, -0.684], [3.869, 0.0, -0.684], [3.869, 3.869, -0.684], [0.0, 1.935, 0.684], [0.0, 5.804, 0.684], [3.869, 1.935, 0.684], [3.869, 5.804, 0.684], [1.935, 5.804, 2.052], [1.935, 1.935, 2.052], [5.804, 5.804, 2.052], [5.804, 1.935, 2.052], [1.935, 0.0, 3.42], [1.935, 3.869, 3.42], [5.804, 0.0, 3.42], [5.804, 3.869, 3.42], [3.869, 3.869, 4.788], [3.869, 0.0, 4.788], [7.738, 3.869, 4.788], [7.738, 0.0, 4.788], [3.865, 5.789, 6.166], [3.868, 1.948, 6.156], [7.74, 5.789, 6.166], [7.737, 1.948, 6.156], [5.802, 1.845, 7.526], [1.933, 1.99, 7.511], [5.802, 5.779, 7.54], [1.933, 5.742, 7.543], [1.933, 0.028, 8.715], [5.801, 3.789, 8.777], [5.801, 7.67, 8.942], [1.932, 4.531, 9.592], [1.932, 2.174, 10.06], [0.134, 0.207, 10.251], [3.73, 0.207, 10.253], [7.484, 3.468, 10.384], [4.119, 3.467, 10.385], [0.487, 5.642, 11.303], [3.374, 5.642, 11.304], [5.801, 7.22, 11.363], [5.8, 4.29, 12.171], [7.387, 1.781, 12.218], [4.213, 1.781, 12.221], [1.93, 0.197, 12.275], [1.929, 5.812, 13.185], [1.93, 2.274, 13.31], [7.26, 6.768, 13.697], [4.336, 6.772, 13.696], [3.377, 4.085, 13.778], [0.482, 4.083, 13.776], [5.801, 0.976, 13.783], [5.795, 5.054, 14.355], [0.524, 1.423, 15.003], [3.331, 1.425, 15.006], [5.798, 2.866, 15.095], [1.929, 6.6, 15.313], [5.796, 0.05, 15.998], [1.927, 3.677, 16.295], [7.219, 5.192, 16.281], [4.375, 5.193, 16.285], [1.925, 1.491, 16.975], [1.93, 5.655, 17.416], [7.246, 2.419, 17.612], [4.348, 2.423, 17.612], [3.385, 7.533, 17.635], [0.47, 7.529, 17.634], [5.8, 4.284, 17.86], [5.795, 0.705, 18.208], [0.512, 4.755, 18.986], [3.343, 4.758, 18.992], [5.794, 6.284, 18.976], [1.929, 2.197, 19.204], [5.794, 3.434, 20.037], [1.928, 7.08, 20.153], [7.19, 0.848, 20.168], [4.403, 0.849, 20.169]]}}, {"contact_face": "(001)", "contact_strains_percent": [3.7, -3.5], "area_angstrom2": 89.8, "formula": "Al60P70Pd62", "electron_barrier_eV": 0.82, "hole_barrier_eV": 1.44, "interface_energy_J_per_m2": 0.72, "rough_electron_barriers_at_the_semiconductors_upper_and_lower_faces_from_the_field_in_its_middle_eV": [1.0, 0.64], "k_mesh": [4, 2, 1], "largest_force_eV_per_angstrom": 0.1, "relaxation_settled": true, "thickest_mixed_layer_angstrom": 2.0, "contact_atoms": 78, "contact_atoms_over_3.6_angstrom_from_the_semiconductors": 45, "structure_from_the_learned_potential": {"lattice_angstrom": [[7.738, 0.0, 0.0], [0.0, 11.608, 0.0], [1.914, 3.207, 38.591]], "species": ["Pd", "Pd", "Pd", "Pd", "Pd", "Pd", "P", "P", "P", "P", "Pd", "Pd", "Pd", "Pd", "Pd", "Pd", "Pd", "Pd", "Pd", "Pd", "Al", "Pd", "Al", "Pd", "Al", "Al", "Al", "Al", "P", "P", "P", "P", "P", "P", "Al", "Al", "Al", "Al", "Al", "Al", "P", "P", "P", "P", "P", "P", "Al", "Al", "Al", "Al", "Al", "Al", "P", "P", "P", "P", "P", "P", "Al", "Al", "Al", "Al", "Al", "Al", "P", "P", "P", "P", "P", "P", "Al", "Al", "Al", "Al", "Al", "Al", "P", "P", "P", "P", "P", "P", "Al", "Al", "Al", "Al", "Al", "Al", "P", "P", "P", "P", "P", "P", "Al", "Al", "Al", "Al", "Al", "Al", "P", "P", "P", "P", "P", "P", "Al", "Al", "Al", "Al", "Al", "Al", "P", "P", "P", "P", "P", "P", "Al", "Al", "Al", "Al", "Al", "Al", "P", "P", "P", "P", "P", "P", "Pd", "Pd", "Pd", "Al", "Al", "Al", "Al", "Pd", "Pd", "Al", "Pd", "Pd", "Pd", "Al", "Pd", "Pd", "Pd", "Pd", "Pd", "Pd", "P", "P", "P", "P", "Pd", "Pd", "Pd", "Pd", "Pd", "Pd", "Pd", "Pd", "Pd", "Pd", "Pd", "Pd", "P", "P", "P", "P", "Pd", "Pd", "Pd", "Pd", "Pd", "Pd", "Pd", "Pd", "Pd", "Pd", "Pd", "Pd", "P", "P", "P", "P", "Pd", "Pd", "Pd", "Pd", "Pd", "Pd"], "cartesian_positions_angstrom": [[4.391, 8.707, -15.44], [7.212, 8.706, -15.434], [4.344, 2.978, -15.347], [7.249, 2.982, -15.325], [1.929, 10.336, -15.262], [1.928, 4.703, -15.145], [5.794, 1.184, -14.839], [5.8, 6.822, -14.813], [1.938, 2.579, -14.317], [1.926, 8.236, -14.21], [3.377, 0.779, -13.906], [0.487, 0.792, -13.894], [3.526, 6.595, -13.732], [0.333, 6.594, -13.73], [5.796, 4.778, -13.613], [5.806, 10.953, -13.418], [5.803, 8.216, -12.988], [3.35, 9.564, -12.817], [0.52, 9.572, -12.81], [5.778, 2.11, -12.661], [4.044, 4.038, -12.022], [1.927, 2.51, -12.021], [7.544, 4.03, -12.014], [1.924, 5.437, -11.735], [4.112, 0.094, -11.685], [7.488, 0.101, -11.679], [4.032, 7.574, -11.468], [7.575, 7.578, -11.467], [3.911, 2.041, -10.364], [7.709, 2.044, -10.355], [0.043, 9.702, -10.309], [3.822, 9.698, -10.311], [7.694, 5.677, -10.16], [3.903, 5.674, -10.16], [5.802, 9.683, -8.966], [1.94, 1.956, -8.957], [5.806, 1.982, -8.906], [1.934, 9.697, -8.885], [1.93, 5.763, -8.848], [5.799, 5.77, -8.773], [5.806, 0.008, -7.578], [1.938, 0.031, -7.554], [1.933, 7.744, -7.544], [5.802, 7.773, -7.538], [1.936, 3.833, -7.511], [5.804, 3.84, -7.458], [3.874, 0.006, -6.169], [3.854, 3.861, -6.129], [3.861, 7.744, -6.155], [-0.0, 0.006, -6.17], [0.016, 3.86, -6.129], [0.006, 7.744, -6.155], [3.869, 1.935, -4.788], [3.869, 5.804, -4.788], [3.869, 9.673, -4.788], [0.0, 1.935, -4.788], [0.0, 5.804, -4.788], [0.0, 9.673, -4.788], [5.804, 9.673, -3.42], [5.804, 1.935, -3.42], [5.804, 5.804, -3.42], [1.935, 9.673, -3.42], [1.935, 1.935, -3.42], [1.935, 5.804, -3.42], [5.804, 11.608, -2.052], [5.804, 3.869, -2.052], [5.804, 7.738, -2.052], [1.935, 11.608, -2.052], [1.935, 3.869, -2.052], [1.935, 7.738, -2.052], [0.0, 7.738, -0.684], [0.0, 0.0, -0.684], [0.0, 3.869, -0.684], [3.869, 7.738, -0.684], [3.869, 0.0, -0.684], [3.869, 3.869, -0.684], [0.0, 9.673, 0.684], [0.0, 1.935, 0.684], [0.0, 5.804, 0.684], [3.869, 9.673, 0.684], [3.869, 1.935, 0.684], [3.869, 5.804, 0.684], [1.935, 5.804, 2.052], [1.935, 9.673, 2.052], [1.935, 1.935, 2.052], [5.804, 5.804, 2.052], [5.804, 9.673, 2.052], [5.804, 1.935, 2.052], [1.935, 7.738, 3.42], [1.935, 11.608, 3.42], [1.935, 3.869, 3.42], [5.804, 7.738, 3.42], [5.804, 11.608, 3.42], [5.804, 3.869, 3.42], [3.869, 3.869, 4.788], [3.869, 7.738, 4.788], [3.869, 0.0, 4.788], [7.738, 3.869, 4.788], [7.738, 7.738, 4.788], [7.738, 0.0, 4.788], [3.874, 5.8, 6.161], [3.869, 9.681, 6.145], [3.86, 1.926, 6.179], [7.739, 5.804, 6.151], [7.742, 9.678, 6.159], [7.736, 1.931, 6.168], [5.796, 9.682, 7.509], [1.931, 5.793, 7.516], [1.947, 9.694, 7.516], [5.814, 5.805, 7.524], [5.805, 1.928, 7.542], [1.92, 1.912, 7.556], [1.976, 7.752, 8.847], [5.804, 7.758, 8.874], [1.916, 3.862, 8.902], [5.798, 3.872, 8.905], [5.794, 11.589, 8.919], [1.91, 11.584, 8.959], [0.04, 7.818, 10.173], [3.853, 3.944, 10.252], [3.876, 7.709, 10.27], [7.724, 3.889, 10.263], [3.869, 0.026, 10.302], [7.693, 11.464, 10.328], [0.073, 5.944, 11.543], [3.872, 2.011, 11.608], [3.912, 9.658, 11.626], [3.884, 5.817, 11.68], [0.047, 1.815, 11.675], [0.091, 9.531, 11.831], [5.761, 8.818, 12.736], [7.679, 3.881, 12.851], [6.817, 11.473, 12.971], [5.904, 6.046, 12.997], [1.983, 2.065, 13.042], [5.749, 2.177, 13.048], [1.926, 5.996, 13.09], [3.845, 11.476, 13.265], [3.118, 8.642, 13.625], [1.53, 10.57, 13.702], [0.289, 8.309, 14.215], [5.284, 4.104, 14.538], [2.234, 3.98, 14.6], [5.469, 10.128, 14.822], [7.621, 5.323, 15.168], [5.403, 7.126, 15.212], [2.188, 1.065, 15.291], [5.496, 1.104, 15.284], [2.321, 6.712, 15.437], [7.743, 10.891, 15.607], [3.83, 2.706, 15.731], [3.661, 8.521, 15.913], [7.712, 7.252, 16.315], [7.724, 1.446, 16.361], [3.854, 10.649, 16.811], [3.832, 4.831, 16.882], [1.445, 8.945, 16.981], [6.314, 3.193, 16.988], [6.304, 8.99, 17.06], [1.358, 3.184, 17.084], [6.256, 6.085, 17.842], [6.289, 0.282, 17.978], [1.38, 6.068, 17.994], [1.438, 0.294, 17.988], [3.897, 7.772, 18.061], [3.855, 1.99, 17.93], [7.758, 10.169, 18.522], [7.649, 4.368, 18.518], [3.801, 5.696, 19.023], [3.852, 11.557, 19.008], [7.702, 8.085, 19.522], [7.716, 2.287, 19.53], [2.438, 9.798, 19.599], [2.427, 3.96, 19.64], [5.257, 9.824, 19.646], [5.272, 4.004, 19.582], [5.268, 6.894, 20.532], [5.271, 1.103, 20.556], [2.42, 6.902, 20.586], [2.433, 1.098, 20.573], [7.722, 5.197, 20.664], [7.718, 10.987, 20.674], [3.855, 8.619, 21.188], [3.862, 2.819, 21.191], [7.726, 7.254, 21.686], [7.718, 1.458, 21.681], [3.847, 10.702, 22.18], [3.84, 4.916, 22.112], [6.268, 8.973, 22.197], [6.285, 3.2, 22.194], [1.425, 8.993, 22.193], [1.399, 3.194, 22.226]]}, "structure_relaxed_in_r2scan": {"lattice_angstrom": [[7.738, 0.0, 0.0], [0.0, 11.608, 0.0], [1.921, 3.268, 38.59]], "species": ["Pd", "Pd", "Pd", "Pd", "Pd", "Pd", "P", "P", "P", "P", "Pd", "Pd", "Pd", "Pd", "Pd", "Pd", "Pd", "Pd", "Pd", "Pd", "Al", "Pd", "Al", "Pd", "Al", "Al", "Al", "Al", "P", "P", "P", "P", "P", "P", "Al", "Al", "Al", "Al", "Al", "Al", "P", "P", "P", "P", "P", "P", "Al", "Al", "Al", "Al", "Al", "Al", "P", "P", "P", "P", "P", "P", "Al", "Al", "Al", "Al", "Al", "Al", "P", "P", "P", "P", "P", "P", "Al", "Al", "Al", "Al", "Al", "Al", "P", "P", "P", "P", "P", "P", "Al", "Al", "Al", "Al", "Al", "Al", "P", "P", "P", "P", "P", "P", "Al", "Al", "Al", "Al", "Al", "Al", "P", "P", "P", "P", "P", "P", "Al", "Al", "Al", "Al", "Al", "Al", "P", "P", "P", "P", "P", "P", "Al", "Al", "Al", "Al", "Al", "Al", "P", "P", "P", "P", "P", "P", "Pd", "Pd", "Pd", "Al", "Al", "Al", "Al", "Pd", "Pd", "Al", "Pd", "Pd", "Pd", "Al", "Pd", "Pd", "Pd", "Pd", "Pd", "Pd", "P", "P", "P", "P", "Pd", "Pd", "Pd", "Pd", "Pd", "Pd", "Pd", "Pd", "Pd", "Pd", "Pd", "Pd", "P", "P", "P", "P", "Pd", "Pd", "Pd", "Pd", "Pd", "Pd", "Pd", "Pd", "Pd", "Pd", "Pd", "Pd", "P", "P", "P", "P", "Pd", "Pd", "Pd", "Pd", "Pd", "Pd"], "cartesian_positions_angstrom": [[4.392, 8.652, -15.484], [7.211, 8.647, -15.469], [4.327, 2.918, -15.438], [7.269, 2.901, -15.394], [1.924, 10.288, -15.269], [1.925, 4.733, -15.013], [5.771, 1.161, -14.862], [5.793, 6.792, -14.759], [1.927, 2.548, -14.379], [1.924, 8.203, -14.212], [3.364, 0.751, -13.922], [0.536, 0.735, -13.896], [3.544, 6.619, -13.688], [0.312, 6.615, -13.672], [5.798, 4.704, -13.666], [5.81, 10.967, -13.438], [5.8, 8.273, -13.013], [3.345, 9.562, -12.858], [0.524, 9.558, -12.84], [5.823, 2.088, -12.712], [4.083, 4.02, -12.013], [1.949, 2.539, -12.093], [7.536, 4.024, -12.027], [1.938, 5.436, -11.781], [4.108, 0.094, -11.701], [7.495, 0.091, -11.69], [4.081, 7.626, -11.447], [7.512, 7.624, -11.437], [3.892, 2.034, -10.364], [7.71, 2.04, -10.37], [0.042, 9.722, -10.288], [3.819, 9.724, -10.295], [7.717, 5.69, -10.186], [3.892, 5.695, -10.184], [5.798, 9.695, -8.96], [1.932, 1.954, -8.964], [5.803, 1.98, -8.924], [1.934, 9.71, -8.873], [1.934, 5.781, -8.848], [5.804, 5.779, -8.808], [5.802, 0.017, -7.571], [1.932, 0.044, -7.541], [1.934, 7.751, -7.532], [5.803, 7.772, -7.543], [1.933, 3.841, -7.521], [5.803, 3.847, -7.483], [3.874, 0.008, -6.172], [3.858, 3.862, -6.143], [3.869, 7.743, -6.159], [-0.008, 0.007, -6.172], [0.01, 3.862, -6.142], [-0.002, 7.744, -6.159], [3.869, 1.935, -4.788], [3.869, 5.804, -4.788], [3.869, 9.673, -4.788], [0.0, 1.935, -4.788], [0.0, 5.804, -4.788], [0.0, 9.673, -4.788], [5.804, 9.673, -3.42], [5.804, 1.935, -3.42], [5.804, 5.804, -3.42], [1.935, 9.673, -3.42], [1.935, 1.935, -3.42], [1.935, 5.804, -3.42], [5.804, 11.608, -2.052], [5.804, 3.869, -2.052], [5.804, 7.738, -2.052], [1.935, 11.608, -2.052], [1.935, 3.869, -2.052], [1.935, 7.738, -2.052], [0.0, 7.738, -0.684], [0.0, 0.0, -0.684], [0.0, 3.869, -0.684], [3.869, 7.738, -0.684], [3.869, 0.0, -0.684], [3.869, 3.869, -0.684], [0.0, 9.673, 0.684], [0.0, 1.935, 0.684], [0.0, 5.804, 0.684], [3.869, 9.673, 0.684], [3.869, 1.935, 0.684], [3.869, 5.804, 0.684], [1.935, 5.804, 2.052], [1.935, 9.673, 2.052], [1.935, 1.935, 2.052], [5.804, 5.804, 2.052], [5.804, 9.673, 2.052], [5.804, 1.935, 2.052], [1.935, 7.738, 3.42], [1.935, 11.608, 3.42], [1.935, 3.869, 3.42], [5.804, 7.738, 3.42], [5.804, 11.608, 3.42], [5.804, 3.869, 3.42], [3.869, 3.869, 4.788], [3.869, 7.738, 4.788], [3.869, 0.0, 4.788], [7.738, 3.869, 4.788], [7.738, 7.738, 4.788], [7.738, 0.0, 4.788], [3.874, 5.799, 6.16], [3.872, 9.68, 6.139], [3.868, 1.924, 6.179], [7.744, 5.804, 6.149], [7.746, 9.679, 6.153], [7.744, 1.929, 6.163], [5.8, 9.679, 7.509], [1.932, 5.794, 7.53], [1.952, 9.687, 7.518], [5.819, 5.801, 7.528], [5.817, 1.922, 7.549], [1.926, 1.908, 7.562], [1.971, 7.757, 8.859], [5.808, 7.756, 8.866], [1.922, 3.856, 8.901], [5.81, 3.867, 8.903], [5.82, 11.579, 8.92], [1.915, 11.573, 8.955], [0.028, 7.784, 10.189], [3.863, 3.948, 10.249], [3.885, 7.716, 10.266], [7.733, 3.852, 10.284], [3.883, 0.029, 10.289], [7.714, 11.44, 10.352], [0.073, 5.903, 11.531], [3.885, 2.011, 11.596], [3.922, 9.673, 11.616], [3.892, 5.832, 11.654], [0.062, 1.783, 11.671], [0.055, 9.478, 11.857], [5.704, 8.798, 12.813], [7.688, 3.822, 12.893], [6.778, 11.464, 12.974], [5.911, 5.991, 12.99], [1.995, 2.088, 13.026], [5.752, 2.189, 13.044], [1.921, 5.905, 13.059], [3.825, 11.457, 13.288], [3.059, 8.687, 13.592], [1.508, 10.653, 13.722], [0.293, 8.394, 14.195], [5.308, 4.092, 14.607], [2.25, 3.971, 14.669], [5.442, 10.188, 14.852], [7.642, 5.35, 15.111], [5.382, 7.078, 15.21], [2.181, 1.109, 15.29], [5.486, 1.139, 15.294], [2.33, 6.719, 15.376], [7.727, 10.9, 15.606], [3.84, 2.714, 15.805], [3.673, 8.515, 15.87], [7.688, 7.269, 16.253], [7.728, 1.456, 16.35], [3.835, 10.641, 16.81], [3.827, 4.853, 16.876], [1.426, 8.912, 16.994], [6.311, 3.159, 17.056], [6.294, 8.975, 17.069], [1.37, 3.137, 17.169], [6.247, 6.068, 17.804], [6.286, 0.25, 17.958], [1.376, 6.039, 17.947], [1.441, 0.266, 17.957], [3.857, 7.825, 18.05], [3.864, 2.016, 17.997], [7.772, 10.156, 18.531], [7.636, 4.386, 18.562], [3.787, 5.733, 18.978], [3.838, 11.528, 18.98], [7.699, 8.061, 19.49], [7.706, 2.274, 19.515], [2.422, 9.813, 19.68], [2.426, 4.016, 19.702], [5.245, 9.822, 19.703], [5.27, 4.063, 19.618], [5.255, 6.943, 20.453], [5.254, 1.128, 20.487], [2.42, 6.96, 20.518], [2.434, 1.143, 20.51], [7.724, 5.185, 20.706], [7.699, 10.969, 20.675], [3.864, 8.612, 21.306], [3.873, 2.829, 21.207], [7.745, 7.287, 21.631], [7.73, 1.453, 21.64], [3.85, 10.74, 22.182], [3.853, 4.94, 22.084], [6.264, 8.956, 22.243], [6.279, 3.154, 22.206], [1.439, 8.984, 22.258], [1.396, 3.158, 22.272]]}}], "notes_on_the_results": {"notes": ["in 1 of its 2 cells the two crystals have mixed, so the interface isn't abrupt: the barrier there is that of the mixed layer found, and not of the contact's own crystal and face, and the interface energy includes the heat of that reaction, as far as this thin cell and short search let it go", "the search could add or remove atoms at the chemical potentials given, as if from a reservoir, and the interface energy includes what that gained; had the two crystals been their only source, with pure elements left over, the same cells would give 1.35 J/m², or less if those elements reacted in turn"]}, "run_times": ["structure search with the learned potential PET-MAD, 2 runs (124 to 192 atoms): 632 to 1,134 s each on 16 vCPUs (AMD EPYC).", "r²SCAN relaxation in our DFT code, 2 runs (124 to 192 atoms): 82 to 275 s each on 16 vCPUs (AMD EPYC, Intel Xeon).", "r²SCAN single point in our DFT code (124 atoms): 390 s on 16 vCPUs (AMD EPYC).", "r²SCAN single point in our DFT code (192 atoms): 198 s on 16 vCPUs (AMD EPYC)."]}